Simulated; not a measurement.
{"formula": "LaIrF6", "space_group": "P-31c", "property": "band gap under pressure", "method": {"name": "r²SCAN, from cells of slightly less and more volume with the shape and atoms relaxed, at 0 K", "program": "dft", "known_error": "In our tests of r²SCAN on nine mostly stiff crystals without moments, the gap's dE/d ln V was on average 1.0 eV from the measured one and its dE/dP 7 meV per GPa, though a soft crystal's error per GPa can be many times that."}, "notes": ["The slopes leave out spin–orbit coupling, which can change them.", "The remaining notes are on the crystal's structure and ground state.", "In our tests on compounds of Rh, Ir, Pd, Pt or Au with oxygen or a halogen, the gap in r²SCAN was typically 30 to 50% narrower than HSE06's, which may itself be too wide.", "With spin–orbit coupling a gap in r²SCAN is usually too narrow, so it needn't be nearer the real one than the gap without."], "caution": "Some of these results are doubtful; see the notes after them.", "values": {"gap_slope_with_pressure_meV_per_GPa": null, "gap_slope_with_log_volume_eV": null, "least_direct_gap_slope_with_log_volume_eV": -0.33, "hydrostatic_bulk_modulus_GPa": 17.4}, "structure": {"cell": {"a": 5.308, "c": 10.363}, "sites": [["La", "2c", "1/3", "2/3", 0.25], ["Ir", "2b", 0, 0, 0], ["F", "12i", -0.0108, 0.2949, 0.1174]], "relaxed_in": "r²SCAN", "starting_structure": "a calculated one from the Alexandria database"}, "ground_state": {"method": "r²SCAN", "program": "dft", "energy_above_hull_meV_per_atom": 92, "band_gap_eV": 3.0, "band_gap_with_spin_orbit_eV": 2.68, "magnetic_order": "none"}, "notes_on_the_results": {"notes": ["With 2% less and more volume (steps of 0.02 in ln V), and the shape and atoms relaxed, the pressure changes by +0.40 and −0.29 GPa, which is a bulk modulus of 17.4 GPa. Each 1% of volume changes a by 0.53% and c by −0.06%.", "The r²SCAN gap changes by +7 meV when squeezed and by −17 meV when stretched. Those make no single slope, as the bottom of the conduction bands moves to another k-point when squeezed. The squeezed side alone gives a dE/d ln V of −0.33 eV and the stretched side −0.87, and neither counts as a result.", "The least direct gap changes by +6 meV when squeezed and by −7 meV when stretched, so its dE/d ln V is −0.33 eV and its dE/dP is 19.0 meV per GPa.", "Its elastic constants didn't settle whether the structure is mechanically stable, and these results are for it with its symmetry kept.", "A slope of under 1 eV in the volume is within the method's error, so even its sign is unsure."]}, "run_times": {"this_property": ["r²SCAN relaxation in a fixed cell, 5 runs (16 atoms, 196 k-points): from 11 s (2 steps) to 15 s (4 steps) on 16 vCPUs (Intel Xeon), summing to 66 s.", "r²SCAN single point with band energies, 3 runs (16 atoms, 48 k-points, bands at 33 k-points): 15 to 16 s each on 4 vCPUs (Intel Xeon), summing to 47 s.", "Together these used 21 vCPU-minutes."]}}